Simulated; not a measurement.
{"formula": "La4IrAg2", "space_group": "C2/m", "property": "Bader charges", "method": {"name": "r²SCAN, with Bader's analysis of the density", "program": "our DFT code", "known_error": "In our tests on over 100 crystals, our DFT code's and VASP's mean charges of an element differed by 0.01 e in the median, and by about 0.3 e at most, in perchlorates, where our DFT code's match a calculation with all the electrons."}, "notes": ["Sites are numbered by element in the order of the structure's list, and are given only where an element's atoms differ by 0.05 e or more.", "A Bader charge is not an oxidation state: in a salt it's usually smaller, and in an alloy it also counts how the atoms share the space.", "Our own script averages the atoms' charges, and gives any maximum of the density on a bond between two like atoms of a non-metal or metalloid to those atoms.", "Electrons between the atoms, as in an electride, count as an atom's unless the density has a maximum there.", "The values leave out spin–orbit coupling."], "caution": "The crystal's structure or ground state is in some doubt; see the notes after the results.", "values": {"mean_charges_e": {"La": 1.09, "Ir": -2.1, "Ag": -1.14}, "charges_of_unlike_sites_e": {"La1": 1.12, "La2": 1.07}, "mean_basin_volumes_Å3": {"La": 30.2, "Ir": 34.9, "Ag": 30.4}}, "structure": {"cell": {"a": 15.067, "b": 4.599, "c": 6.426, "beta": 103.63}, "sites": [["La", "4i", 0.1497, 0, 0.8177], ["La", "4i", 0.4222, 0, 0.7273], ["Ir", "2a", 0, 0, 0], ["Ag", "4i", 0.2337, 0, 0.3577]], "relaxed_in": "r²SCAN", "starting_structure": "a calculated one from the Alexandria database"}, "ground_state": {"method": "r²SCAN", "program": "our DFT code", "energy_above_hull_meV_per_atom": 55, "magnetic_order": "ferromagnetic", "kind_of_order_is_decided_in_this_method": false}, "notes_on_the_results": {"notes": ["The remaining notes are on the crystal's structure and ground state.", "The magnetic order is undecided, since a rougher run with opposed spins, which are slight within the atomic spheres, ended near or below parallel spins and wasn't followed up. DFT often gives a metal weak moments that the real one lacks, so this one's may not be real."]}, "run_times": {"this_property": ["Our DFT code, r²SCAN single point with Bader charges (7 atoms, 432 k-points, spin-polarised): 73 s on 16 vCPUs (AMD EPYC)."]}}